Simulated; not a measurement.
{"formula": "CuZnF4", "space_group": "I-4", "property": "relaxed structure and formation energy", "method": {"name": "r²SCAN", "program": "dft", "known_error": "On oxides and halides in our tests, it missed measured formation enthalpies by 0.07 eV per atom and volumes by 1% on average. Its competing phases and elements may have used any of our builds. Put on one zero, their energies agreed within 0.13 meV per atom in nine of ten, but about one magnetic run in fifty ended in another state."}, "notes": ["A learned potential took the relaxation's first steps, and DFT finished it. No distortion of lower symmetry was looked for, except any that an order of spins or orbitals brings, so the crystal may be unstable against one.", "The hull is built from a list of measured and predicted phases of these elements, in the same method. Most of those were relaxed by a learned potential and then loosely by DFT, which in a few left the potential's cell as it was.", "In our tests the cohesive energies of 22 transition metals missed by 0.4 eV per atom on average, and a compound carries its elements' errors in proportion.", "The formation energy is relative to fcc Cu, hcp Zn and F₂ molecules.", "r²SCAN can choose the wrong magnetic order, or give one to a crystal that really has none."], "caution": "Some of these results are doubtful; see the notes after them.", "values": {"formation_energy_eV_per_atom": -2.064, "energy_above_hull_meV_per_atom": 148, "cohesive_energy_eV_per_atom": 3.54, "band_gap_eV": 2.44, "gap_is_direct": false, "least_direct_gap_eV": 2.73, "density_g_per_cm3": 3.9, "volume_Å3_per_atom": 14.54, "magnetic_order": "ferromagnetic", "kind_of_order_is_decided_in_this_method": false, "net_moment_μB_per_formula_unit": 1.0, "dimensions_of_bonding": 3, "is_polar": false, "nearest_neighbours_Å": {"Cu–F": 1.88, "Zn–F": 1.91}, "neighbours": {"Cu": "4 F at 1.88 Å [CuF₄ square]", "Zn": "4 F at 1.91 Å [ZnF₄ tetrahedron]", "F": "1 Cu at 1.88 Å and 1 Zn at 1.91 Å (Cu–F–Zn 114°)"}, "shortest_distances_of_other_pairs_Å": {"Cu–Zn": 3.19}, "lowest_mixture_of_other_formulas": [{"formula": "CuF2", "space_group": "P2_1/c", "share_of_atoms": 0.5, "formation_energy_eV_per_atom": -1.833, "structure_is_from": "the Materials Project"}, {"formula": "ZnF2", "space_group": "P4_2/mnm", "share_of_atoms": 0.5, "formation_energy_eV_per_atom": -2.591, "structure_is_from": "the Materials Project"}], "energy_above_that_mixture_meV_per_atom": 148}, "structure": {"cell": {"a": 5.832, "c": 5.131}, "sites": [["Cu", "2a", 0, 0, 0], ["Zn", "2c", 0, 0.5, 0.25], ["F", "8g", 0.1501, 0.2836, 0.0276]], "relaxed_in": "r²SCAN", "before_relaxation": {"source": "a calculated one from the Alexandria database", "space_group": "I-4", "cell": {"a": 6.005, "c": 5.261}, "sites": [["Cu", "2a", 0, 0, 0], ["Zn", "2c", 0, 0.5, 0.25], ["F", "8g", 0.1425, 0.2816, 0.0317]]}}, "notes_on_the_results": {"notes": ["The lowest orders that were compared lie within 1 meV per magnetic atom of each other, so in this method the crystal would order only below about 10 K, if at all, unless other pairs of spins couple more strongly.", "Through its 4 F, Cu shares corners with 4 Zn. Through its 4 F, Zn shares corners with 4 Cu.", "Another structure of this formula, one from the Materials Project in space group C2/c, lies 114 meV per atom below the crystal. That structure has a formation energy of −2.178 eV per atom and 11.4 Å³ per atom, and is listed with 12 atoms in its primitive cell. On its own mesh of k-points, that structure's gap is 2.1 eV in r²SCAN (a full calculation may find another magnetic order, and a gap that differs by about 1 eV).", "The magnetic order is undecided, since the lowest states are too close to rank with confidence.", "The band gap runs from the top of the valence bands at Γ in the majority spin to the bottom of the conduction bands at a point near k = (0.26, 0.6, 0.01) in the other. The least direct gap within one spin lies at the zone-boundary point k = (0.5, 0.5, 0). Here k is in the reciprocal axes of the conventional cell.", "Without a U, the gap in r²SCAN of a compound with moments on an open d shell can be several times too narrow."]}, "run_times": {"relaxation_and_ground_state": ["The learned potential PET-MAD, first guess at the structure, which DFT may not use (6 atoms): 9 s on 4 vCPUs (Intel Xeon).", "r²SCAN single point, 10 runs: from 4 s (6 atoms, 4×4×4 k-mesh, light settings) to 24 s (6 atoms, 8×8×8 k-mesh, spin-polarised) on 4 vCPUs (Intel Xeon), summing to 2.0 min.", "r²SCAN single point, 2 runs (spin-polarised): 9 s (24 atoms, 128 k-points) and 27 s (12 atoms, 256 k-points) on 16 vCPUs.", "r²SCAN relaxation (6 atoms, 96 k-points, spin-polarised, 6 steps): 14 s on 4 vCPUs (Intel Xeon).", "r²SCAN single point with band energies, 2 runs (6 atoms, 8×8×8 k-mesh, spin-polarised): 18 s (bands at 35 k-points) and 20 s (bands at 88 k-points) on 4 vCPUs (Intel Xeon).", "Together these used 22 vCPU-minutes."]}}